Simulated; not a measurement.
{"material": "amorphous Si₆₄Al₂₁B₁₅ oxynitride with 47% N", "family": "silicate glasses and oxynitrides", "design": {"base": "Si", "second": "B", "second_percent": 15, "third": "Al", "third_percent": 21, "fourth": null, "fourth_percent": 0, "nitrogen": 47}, "nominal_atomic_percent": {"Al": 8.49, "B": 6.06, "N": 28.0, "O": 31.57, "Si": 25.87}, "method": "The learned potential PET-MAD-S 1.6 cooled 6 melts of about 101 atoms (starting temperature 3800 to 4400 K) at 100 to 120 K/ps, with its pressure corrected to DFT's, to 45% of their starting temperature, and then to 300 K in a few ps. r²SCAN+rVV10 then relaxed each glass's atoms and volume at 0 K. Springs kept the hot anions from pairing. So fast a quench leaves more disorder than a real glass has, and the composition may really crystallise or unmix. VASP then calculated the cells in r²SCAN+rVV10 at one k-point, without spin. A cell counts as relaxed if no force is over 0.15 eV/Å. A learned potential proposes how the ions follow a strain or a field, and directions in which it slides are pinned. That can leave one cell's modulus a fifth too high. The moduli are Voigt's averages, an upper bound. Neighbours are counted within 1.32 times the cation's usual distance to its three nearest anions, and their means are over the cations. The mean bond length averages each kind of bond's median. The formation energy is from the elements' crystals and molecules, whose runs had their own cutoff and k-meshes, with no correction. The electrons' responses are plain r²SCAN's. The spectrum is of independent electrons on a finer mesh, with the empty bands raised by HSE06's shift. Tauc's line is fitted where α is 30,000 to 200,000 per cm, and no gap is given where it ends well below the cells' lowest transitions. The index is at 633 nm, from ε∞ in a finite field, with that spectrum's dispersion.", "check_against_measurements": {"summary": "Against measurements on dense films and bulk glasses of oxides and oxynitrides, this method's mean error, and its root-mean-square error in a change, were: density 1% low and 5% (45 cases); Young's modulus 18% low and 21% (29 cases); index 1% high and 3% (34 cases); dielectric constant κ 3% low and 37% (76 cases); Tauc gap 13% low and 23% (31 cases, and 1 with no value). Over amorphous materials of all sorts, they were 1% high and 2% for 50 bond lengths, and 1% high and 13% for 53 coordination numbers. No formation energy or thermal conductivity was compared.", "properties": {"density": {"bar": "met", "least_change_taken_as_resolved": "12%"}, "Young's modulus": {"bar": "missed, with an error in a change of 21% (23% among films), against a bar of 11% and 64% for predicting no change", "least_change_taken_as_resolved": "26%"}, "refractive index": {"bar": "missed, with an error in a change of 4.1% among films, against a bar of 3.5% and 19% for predicting no change", "least_change_taken_as_resolved": "7%"}, "dielectric constant κ": {"bar": "missed, with an error in a change of 37% (45% among films), against a bar of 15% and 90% for predicting no change", "least_change_taken_as_resolved": "57%"}, "Tauc gap": {"bar": "missed, with an error in a change of 23%, against a bar of 9% and 39% for predicting no change", "least_change_taken_as_resolved": "26%"}, "mean bond length": {"bar": "missed, with an error in a change of 2.7% among films, against a bar of 2% and 22% for predicting no change", "least_change_taken_as_resolved": "4%"}, "mean coordination number": {"bar": "missed, with an error in a change of 13% (15% among films), against a bar of 10% and 69% for predicting no change", "least_change_taken_as_resolved": "17%"}}}, "caution": "Some of these results are doubtful; see the notes after them.", "density_g_per_cm3": {"mean": 2.65, "standard_error": 0.028, "cells": 6}, "youngs_modulus_gpa": {"mean": 137.869, "standard_error": 5.2, "cells": 6}, "refractive_index": {"mean": 1.744, "standard_error": 0.007, "cells": 4}, "static_dielectric_constant": {"mean": 6.096, "standard_error": 0.144, "cells": 4}, "tauc_gap_ev": {"mean": 5.092, "standard_error": 0.07, "cells": 4}, "mean_coordination": {"mean": 3.865, "standard_error": 0.019, "cells": 6}, "mean_bond_length_angstrom": {"mean": 1.694, "standard_error": 0.002, "cells": 6}, "formation_energy_ev_per_atom": {"mean": -1.967, "standard_error": 0.005, "cells": 6}, "reuss_lower_bound_on_youngs_modulus_gpa": 127.769, "neighbours": {"Al": {"N": {"number": 2.314, "median_distance_angstrom": 1.876}, "O": {"number": 1.902, "median_distance_angstrom": 1.832}}, "B": {"N": {"number": 1.973, "median_distance_angstrom": 1.452}, "O": {"number": 0.865, "median_distance_angstrom": 1.373}}, "N": {"Al": {"number": 0.694, "median_distance_angstrom": 1.876}, "B": {"number": 0.429, "median_distance_angstrom": 1.452}, "Si": {"number": 1.941, "median_distance_angstrom": 1.726}}, "O": {"Al": {"number": 0.508, "median_distance_angstrom": 1.832}, "B": {"number": 0.168, "median_distance_angstrom": 1.373}, "Si": {"number": 1.555, "median_distance_angstrom": 1.635}}, "Si": {"N": {"number": 2.102, "median_distance_angstrom": 1.726}, "O": {"number": 1.892, "median_distance_angstrom": 1.635}}}, "spectrum": {"note": "Near and below the gap it includes the defect states that so fast a quench leaves.", "photon_energy_ev": [4.1, 4.6, 5.1, 5.6, 6.1, 6.6, 7.1, 7.6, 8.1], "epsilon_2": [0.004, 0.03, 0.065, 0.115, 0.265, 0.633, 0.858, 1.265, 1.736]}, "notes_on_the_results": {"known_limit": "Over the 6 cells of amorphous Si₆₄Al₂₁B₁₅ oxynitride with 47% N, 6 of the 37 B atoms have only two neighbours. The learned potential's fast quench often leaves such atoms, so boron's coordination here, and the properties that depend on it, needn't be a real glass's.", "remarks": ["HSE06's highest filled and lowest empty levels at Γ, which may be a defect's, lie 4.32, 4.06, 4.19, 4.42 eV apart in the cells. It puts the six levels on each side of the gap 0.94 eV further apart, on average, than r²SCAN does.", "Tauc's line is fitted to the cells' mean r²SCAN spectrum of independent electrons, raised by that much, where α is 30,000 to 200,000 cm⁻¹. α first reaches 10,000 cm⁻¹ at 5.20 eV and 100,000 cm⁻¹ at 6.60 eV.", "The cells' own indices are 1.755, 1.737, 1.756, 1.730, and those cells' mean density is 2.627 g/cm³."]}, "run_times": ["melt and quench on the learned potential PET-MAD-S 1.6 (with VASP's single points, to correct its pressure), 6 runs (99 to 104 atoms): 2,758 to 9,172 s each on 4 vCPUs (AMD EPYC, Intel Xeon).", "r²SCAN+rVV10 relaxation in VASP, 6 runs (99 to 104 atoms): 303 to 426 s each on 16 vCPUs (AMD EPYC).", "r²SCAN response to a field in VASP, 4 runs (99 to 104 atoms): 554 to 1,189 s each on 16 vCPUs (AMD EPYC, Intel Xeon).", "r²SCAN+rVV10 force constants in VASP, 4 runs (99 to 104 atoms): 430 to 981 s each on 16 vCPUs (AMD EPYC, Intel Xeon).", "r²SCAN+rVV10 elastic constants in VASP, 6 runs (99 to 104 atoms): 610 to 1,594 s each on 16 vCPUs (AMD EPYC, Intel Xeon).", "HSE06 levels in VASP, 4 runs (99 to 104 atoms): 75 to 137 s each on 16 vCPUs (AMD EPYC, Intel Xeon).", "r²SCAN optical spectrum in VASP, 4 runs (99 to 104 atoms): 445 to 657 s each on 16 vCPUs (AMD EPYC).", "r²SCAN response to a field in VASP (again, by damped steps, as the Born charges had missed their sum rule) (104 atoms): 1,500 s on 16 vCPUs (AMD EPYC)."]}